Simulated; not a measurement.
{"formula": "RhIrB", "space_group": "Fdd2", "property": "Bader charges", "method": {"name": "r²SCAN, with Bader's analysis of the density", "program": "our DFT code", "known_error": "In our tests on over 100 crystals, our DFT code's and VASP's mean charges of an element differed by 0.01 e in the median, and by about 0.3 e at most, in perchlorates, where our DFT code's match a calculation with all the electrons."}, "notes": ["A Bader charge is not an oxidation state: in a salt it's usually smaller, and in an alloy it also counts how the atoms share the space.", "Our own script averages the atoms' charges, and gives any maximum of the density on a bond between two like atoms of a non-metal or metalloid to those atoms.", "Electrons between the atoms, as in an electride, count as an atom's unless the density has a maximum there.", "The values leave out spin–orbit coupling."], "caution": "The crystal's structure or ground state is in some doubt; see the notes after the results.", "structure": {"cell": {"a": 8.614, "b": 10.149, "c": 6.602}, "sites": [["Rh", "16b", 0.072, 0.1144, 0], ["Ir", "16b", 0.0182, 0.1316, 0.4243], ["B", "16b", 0.0503, 0.2285, 0.7033]], "relaxed_in": "r²SCAN", "starting_structure": "a calculated one from the Alexandria database"}, "values": {"mean_charges_e": {"Rh": 0.05, "Ir": -0.29, "B": 0.24}, "mean_basin_volumes_Å3": {"Rh": 14.5, "Ir": 15.5, "B": 6.1}}, "ground_state": {"method": "r²SCAN", "program": "our DFT code", "energy_above_hull_meV_per_atom": 39, "magnetic_order": "ferromagnetic", "kind_of_order_is_decided_in_this_method": false}, "notes_on_the_results": {"notes": ["The remaining notes are on the crystal's structure and ground state.", "Another structure of this formula, one from Alexandria in space group Pnma, lies 25 meV per atom below the crystal.", "The magnetic order is undecided, since the lowest states are too close to rank with confidence. DFT often gives a metal weak moments that the real one lacks, so this one's may not be real.", "Spin–orbit coupling takes the ground state's largest spin moment from 0.24 to 0.08 μB."]}, "run_times": {"this_property": ["Our DFT code, r²SCAN single point with Bader charges (12 atoms, 9×9×9 k-mesh, spin-polarised): 2.3 min on 16 vCPUs (Intel Xeon)."]}}